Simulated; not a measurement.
{"title": "In(CH₃)₃(g) → In(CH₃)₂* + CH₃*, at two bonded surface atoms (bare Ga and bare As) on GaAs(110)", "sort": "dissociative adsorption", "process": "epitaxy on GaAs from the vapour, or its doping, pretreatment or contamination", "equation": "In(CH₃)₃(g) → In(CH₃)₂* + CH₃*", "surface": "GaAs(110): unreconstructed, and the face of cleavage rather than the usual one of growth. It is clean. The site is two bonded surface atoms (Ga and As), which are bare. In the equation, * marks a group on the surface.", "molecules": ["trimethylindium"], "series": [{"series": "dissociative adsorption, as the face changes (reaction: In(CH₃)₃(g) → In(CH₃)₂* + CH₃*; crystal: GaAs; cover of the other sites: none)", "what_changes": "the face", "here": "(110), at two bonded surface atoms (bare Ga and bare As)"}, {"series": "dissociative adsorption, as the reaction changes (crystal: GaAs; face: (110); cover of the other sites: none; at two bonded surface atoms (bare Ga and bare As))", "what_changes": "the reaction", "here": "In(CH₃)₃(g) → In(CH₃)₂* + CH₃*"}, {"series": "dissociative adsorption, as the crystal changes (reaction: In(CH₃)₃(g) → In(CH₃)₂* + CH₃*; face: (110); cover of the other sites: none; site: two bonded surface atoms)", "what_changes": "the crystal", "here": "GaAs, at two bonded surface atoms (bare Ga and bare As)"}, {"series": "dissociative adsorption, as the site changes (reaction: In(CH₃)₃(g) → In(CH₃)₂* + CH₃*; crystal: GaAs; face: (110); cover of the other sites: none)", "what_changes": "the site", "here": "at two bonded surface atoms (bare Ga and bare As)"}], "method": {"slab": "The slab has 5 atomic layers, and was built at the bulk's r²SCAN+rVV10 lattice constants. Its lowest layer is held, as is the underside's ending of H. The top's reconstruction and cover were chosen, and weren't tested against others. For this record DFT relaxed all but the 24 held atoms of the slab's 72 (Ga₃₀As₃₀H₁₂), in a periodic cell of 11.98 by 11.30 Å at 90° (1.35 nm²) that is 27.5 Å high.", "dft": "Plane-wave PAW DFT in our DFT code, with a cutoff of 510 eV (around which the plane waves fade out), a 2×2 mesh of k-points shifted from Γ by 0.5 and 0.5 of a step, Gaussian smearing of 0.02 eV and a dipole correction. Each gas is one molecule in a box, at the same cutoff. Structures were converged on r²SCAN+rVV10's own forces, to 0.03 eV/Å unless a doubt says otherwise, by our optimiser, in which a learned potential only chooses the next point. Each energy is then a single point with a search for lower electronic states, magnetic ones included. The values in HSE06-D3(BJ), rev-vdW-DF2, RPBE and ωB97M-V are such single points on r²SCAN+rVV10's structures, and not those methods' own minima or saddles. RPBE has no dispersion term, so can put a state that dispersion binds, as it does a large adsorbed molecule, far too high.", "search": "Paths were searched with the potential PET-MAD (PET-MAD-S 1.6, learned from r²SCAN without spin), with D3(BJ) added. From 2 choices of reacting atoms it relaxed 294 poses with the bonds half made, tried to climb from 48 of them to saddles, and drove the bonds from 30 other starts, and found 7 paths, repeats included. The choices were of these sorts: In(CH₃)₂ goes to the Ga atom and CH₃ to the As atom; In(CH₃)₂ goes to the As atom and CH₃ to the Ga atom. One of the lowest paths was then tried in DFT. A lower path, or another reaction altogether, may exist. Any barrier between the gas and the path's start wasn't searched for in DFT.", "zero_point_terms": "They are harmonic, from the vibrations of 19 atoms at and around the reacting bonds, with all the others held. Each is for r²SCAN+rVV10's own states, and needn't suit a method whose value is between others.", "warnings": "The optimiser's points go through the program's interface for dynamics, which can warn of a trajectory's energy whenever the search jumps to an unrelated structure. A real change of electronic state at a given structure shows against its single point, and is then listed as a doubt."}, "known_errors": ["This sort of step missed our check against measurements. Against 3 measured activation energies of hydrides' and HCl's sticking on Si(001) and Ge(001), with zero-point terms added and the lowest of our mechanisms for each, r²SCAN+rVV10 was off by 0.33 eV on average (98% of their mean size), and too low in each. On the same structures the error was 0.26 eV (77%) in HSE06-D3(BJ), 0.21 eV (62%) in rev-vdW-DF2, 0.19 eV (57%) in RPBE. An apparent activation energy of sticking is only a rough measure of the saddle's energy from the gas.", "In 94 random steps of this kind, a second search with two to four times the tries found a path more than 0.1 eV lower, or one with no barrier, in 6, where barriers averaged 1.0 eV. Six slower ones hadn't ended, and neither search can find a mechanism that wasn't among its routes.", "On our structures, mostly of non-metals, VASP's single points repeated 133 of r²SCAN+rVV10's barriers to 0.008 eV on average (1% of their mean size), and 159 reaction energies to 0.012 eV (1%). A finer k-mesh moved such values by under 0.01 eV on average (under 1%), and by 0.17 eV at most.", "Energies are electronic ones, extrapolated to no smearing, with no zero-point, thermal or entropy terms and no spin–orbit coupling. They hold for this slab and coverage, and the slab's size wasn't varied for this case."], "doubts": ["Some of these results are doubtful; see the notes after them."], "reacting_bonds": {"site_and_mechanism": "In(CH₃)₂ goes to the As atom and CH₃ to the Ga atom", "bonds_to_form": ["In73–As2", "C74–Ga5"], "bonds_to_break": ["In73–C74"]}, "outcome": "No barrier was found along this path. DFT followed it downhill to the reacted state. It starts 0.38 eV below the reactants apart, with the gas's nearest atom 3.1 Å from one of the surface's. The gas can also stay whole, as the adsorbed complex, and the barrier from that is unknown.", "values": [{"quantity": "barrier from the path's start to its end", "definition": "No saddle was found, in r²SCAN+rVV10. The other methods didn't test that.", "eV": {"r²SCAN+rVV10": 0.0}}, {"quantity": "adsorption energy", "definition": "The energy of the adsorbed complex less that of the reactants apart. It's negative where the gas binds, before it reacts. Only places near the reacting sites were searched.", "eV": {"r²SCAN+rVV10": -1.16, "HSE06-D3(BJ)": -1.32, "rev-vdW-DF2": -0.87, "RPBE": 0.17, "ωB97M-V": -1.11}, "agreement": "The slab's 4 methods with dispersion agree on the sign, and span 0.45 eV, or 39% of r²SCAN+rVV10's value. RPBE, without dispersion, has the opposite sign to r²SCAN+rVV10.", "zero_point_term_to_add_eV": {"r²SCAN+rVV10": 0.04}}, {"quantity": "reaction energy", "definition": "The energy of the path's end less that of the reactants apart. It's negative where the step releases energy. The product is the minimum in which this path ends, and may not be the lowest.", "eV": {"r²SCAN+rVV10": -1.81, "HSE06-D3(BJ)": -2.03, "rev-vdW-DF2": -1.49, "RPBE": -0.37, "ωB97M-V": -1.85}, "agreement": "The slab's 4 methods with dispersion agree on the sign, and span 0.54 eV, or 30% of r²SCAN+rVV10's value. RPBE, without dispersion, has the same sign as r²SCAN+rVV10.", "zero_point_term_to_add_eV": {"r²SCAN+rVV10": 0.06}}], "states": {"about": "All of these are r²SCAN+rVV10's, unless a key names another method. An atom's number is its place in the cell, and a bonded neighbour is any atom within about 1.3 times the sum of the covalent radii, which at a saddle can be a mere contact. Energies count from the surface before the step, with any arriving gas far away. A slab's gap and edges are those of the whole thin slab at its k-points, surface states and underside included, so they aren't the material's own. Those points omit Γ, so they can overstate even the slab's gap, and serve only to compare states. Where a molecule has no bound empty level, its LUMO is a state of its box. The dipole is the whole cell's, and is positive where its positive end is on top.", "in_order": [{"state": "the surface before the step", "is": "a minimum", "bonded_neighbours_Å": {"As2": "Ga5 2.42, Ga4 2.42, Ga14 2.47", "Ga5": "As17 2.41, As2 2.42, As3 2.42"}, "bader_charges_e": {"As2": -0.63, "Ga5": 0.68}, "gap_eV": {"r²SCAN+rVV10": 1.73, "HSE06-D3(BJ)": 2.11}, "band_edges_from_the_vacuum_eV": {"r²SCAN+rVV10": {"highest_filled": -5.48, "lowest_empty": -3.75}, "HSE06-D3(BJ)": {"highest_filled": -5.66, "lowest_empty": -3.54}}, "dipole_e_Å": -0.12}, {"state": "the arriving gas", "is": "a molecule of InC₃H₉", "lengths_Å": {"In73–C74": 2.17}, "bonded_neighbours_Å": {"In73": "C82 2.17, C78 2.17, C74 2.17", "C74": "H76 1.09, H77 1.09, H75 1.09, In73 2.17"}, "bader_charges_e": {"In73": 1.23, "C74": -0.38}, "homo_lumo_gap_eV": {"r²SCAN+rVV10": 4.76, "HSE06-D3(BJ)": 5.4}}, {"state": "the adsorbed complex", "is": "a minimum off the path, the lowest that was found with the gas whole and none of the step's bonds parted, which may lie at another site", "energy_eV": -1.16, "lengths_Å": {"In73–C74": 2.16, "In73–As2": 2.83, "H85–Ga11": 2.14}, "bonded_neighbours_Å": {"As2": "Ga4 2.42, Ga5 2.42, Ga14 2.49, In73 2.83", "Ga11": "As9 2.43, As8 2.43, As23 2.45", "In73": "C74 2.16, C78 2.22, C82 2.23, As2 2.83", "C74": "H77 1.09, H76 1.09, H75 1.09, In73 2.16", "H85": "C82 1.10"}, "bader_charges_e": {"As2": -0.79, "Ga11": 0.75, "In73": 1.22, "C74": -0.36, "H85": -0.07, "sum over the atoms from the gas": -0.04}, "gap_eV": {"r²SCAN+rVV10": 1.8, "HSE06-D3(BJ)": 2.2}, "dipole_e_Å": 0.04}, {"state": "the path's start", "is": "no minimum, but the point from which DFT's free relaxation began, as the potential's search placed it", "energy_eV": -0.38, "lengths_Å": {"In73–As2": 4.18, "C74–Ga5": 3.56, "In73–C74": 2.18}}, {"state": "the path's end", "is": "a minimum", "energy_eV": -1.81, "lengths_Å": {"In73–As2": 2.64, "C74–Ga5": 1.97, "In73–C74": 5.01}, "bonded_neighbours_Å": {"As2": "Ga4 2.42, Ga14 2.46, Ga5 2.55, In73 2.64", "Ga5": "C74 1.97, As3 2.45, As17 2.48, As2 2.55", "In73": "C82 2.16, C78 2.16, As2 2.64", "C74": "H77 1.09, H76 1.09, H75 1.09, Ga5 1.97"}, "bader_charges_e": {"As2": -0.82, "Ga5": 0.94, "In73": 1.11, "C74": -0.39, "sum over the atoms from the gas": -0.01}, "gap_eV": {"r²SCAN+rVV10": 1.79, "HSE06-D3(BJ)": 2.18}, "dipole_e_Å": 0.22}]}, "structures": {"about": "Positions in Å of the reacting groups and the atoms that hold them, with the vacuum along +z. The slab is periodic in its plane, so two bonded atoms may be printed a cell apart. The minima and saddles are r²SCAN+rVV10's.", "the path's start": "As2 4.02 1.18 15.52; As3 8.01 1.15 15.50; Ga4 2.01 2.36 14.86; Ga5 6.02 2.38 14.87; Ga14 4.02 -0.04 13.36; As17 6.01 4.18 13.27; In73 5.40 2.77 19.13; C74 6.61 4.11 17.92; H75 6.88 4.96 18.56; H76 7.54 3.66 17.58; H77 6.07 4.52 17.07; C78 6.39 1.27 20.35; H79 5.87 1.14 21.30; H80 6.41 0.31 19.84; H81 7.42 1.57 20.56; C82 3.27 3.14 19.29; H83 3.00 3.28 20.34; H84 2.99 4.04 18.74; H85 2.70 2.30 18.90", "the path's end": "As2 4.03 1.30 15.25; As3 7.99 1.13 15.50; Ga4 1.89 2.34 14.82; Ga5 6.14 2.73 15.39; Ga14 4.00 -0.07 13.21; As17 6.00 4.11 13.34; In73 3.88 -0.82 16.81; C74 5.92 3.75 17.06; H75 5.91 3.05 17.90; H76 6.76 4.44 17.19; H77 4.99 4.32 17.05; C78 5.82 -1.47 17.51; H79 6.11 -0.80 18.33; H80 5.78 -2.49 17.88; H81 6.59 -1.36 16.74; C82 1.94 -1.47 17.51; H83 2.01 -2.47 17.95; H84 1.62 -0.76 18.28; H85 1.18 -1.45 16.73"}, "notes_on_the_results": {"doubts": ["Off the path, the search met a minimum at -1.52 eV in r²SCAN+rVV10, in which bonds have already changed (In73–C82 parted). So there may be an easier way, and no value counts from it."]}, "run_times": ["relaxations with the learned potential PET-MAD and D3(BJ) (72 atoms): 32 s on 8 vCPUs (AMD EPYC).", "search for the step's paths with the learned potential PET-MAD and D3(BJ), 2 runs (85 atoms): 3,218 to 4,091 s each on 16 vCPUs (AMD EPYC, Intel Xeon).", "r²SCAN+rVV10 relaxation in our DFT code, with the learned potential PET-MAD choosing the steps, 8 runs (72 to 85 atoms): 72 to 565 s each on 16 vCPUs (AMD EPYC, Intel Xeon).", "r²SCAN+rVV10 single point in our DFT code, with a search for lower electronic states, 10 runs (72 to 85 atoms): 143 to 679 s each on 16 vCPUs (AMD EPYC, AMD EPYC 9755, Intel Xeon, Intel Xeon Platinum 8259CL).", "r²SCAN+rVV10 relaxation of a molecule in our DFT code, with the learned potential PET-MAD choosing the steps (13 atoms): 17 s on 8 vCPUs (AMD EPYC).", "r²SCAN+rVV10 single point of a molecule in our DFT code, with a search for lower electronic states (13 atoms): 26 s on 8 vCPUs (AMD EPYC).", "r²SCAN+rVV10 search for saddles and their ends in our DFT code, with the learned potential PET-MAD choosing the steps, 2 runs (85 atoms): 612 to 4,193 s each on 16 vCPUs (AMD EPYC, Intel Xeon).", "search for the lowest product with the learned potential PET-MAD and D3(BJ) (85 atoms): 430 s on 16 vCPUs (AMD EPYC).", "rev-vdW-DF2 single point of a molecule in our DFT code, with a search for lower electronic states (13 atoms): 21 s on 8 vCPUs (AMD EPYC).", "RPBE single point of a molecule in our DFT code, with a search for lower electronic states (13 atoms): 12 s on 8 vCPUs (AMD EPYC).", "HSE06-D3(BJ) single point of a molecule in our DFT code, with a search for lower electronic states (13 atoms): 28 s on 8 vCPUs (AMD EPYC).", "ωB97M-V single point of a molecule in our DFT code, with a search for lower electronic states (13 atoms): 71 s on 8 vCPUs (AMD EPYC).", "rev-vdW-DF2 single point in our DFT code, with a search for lower electronic states, 2 runs (72 to 85 atoms): 117 to 206 s each on 16 vCPUs (AMD EPYC, Intel Xeon).", "RPBE single point in our DFT code, with a search for lower electronic states, 2 runs (72 to 85 atoms): 109 to 335 s each on 16 vCPUs (AMD EPYC, Intel Xeon).", "HSE06-D3(BJ) single point in our DFT code, with a search for lower electronic states (72 atoms): 21 s on one H200.", "ωB97M-V single point in our DFT code, with a search for lower electronic states (72 atoms): 57 s on one H200.", "HSE06-D3(BJ) single point in our DFT code, with a search for lower electronic states (85 atoms): 25 s on one H100.", "ωB97M-V single point in our DFT code, with a search for lower electronic states (85 atoms): 66 s on one H100.", "r²SCAN+rVV10 force constants by finite differences in our DFT code, 4 runs (72 to 85 atoms): 669 to 5,990 s each on 16 vCPUs (AMD EPYC, AMD EPYC 9755, Intel Xeon).", "r²SCAN+rVV10 force constants by finite differences in our DFT code (13 atoms): 400 s on 8 vCPUs (AMD EPYC).", "rev-vdW-DF2 single points on 2 structures in our DFT code, with a search for lower electronic states (85 atoms): 223 s on 16 vCPUs (AMD EPYC).", "RPBE single points on 2 structures in our DFT code, with a search for lower electronic states (85 atoms): 234 s on 16 vCPUs (Intel Xeon).", "HSE06-D3(BJ) single points on 2 structures in our DFT code, with a search for lower electronic states (85 atoms): 54 s on one H100.", "ωB97M-V single points on 2 structures in our DFT code, with a search for lower electronic states (85 atoms): 137 s on one H100."]}